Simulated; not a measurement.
{"formula": "SrLaCrSnO6", "space_group": "Pc", "property": "effective masses", "method": {"name": "r²SCAN+U without spin–orbit coupling or phonons, as the bare bands' conductivity masses, averaged over each edge's carriers at 300 K", "program": "The DFT code and BoltzTraP2 26.3.1"}, "notes": ["A carrier's mass is the harmonic mean over directions.", "The distance to the next band is the least at one k-point, among the states within 0.1 eV of the edge.", "A density-of-states mass is that of one band with both spins which would hold as many carriers.", "The moments are held in their order, which a real crystal may have lost at 300 K. Another order, even of nearly the same energy, can halve or double a heavy mass.", "These masses can depend strongly on the U, and with the same U two codes differed by a quarter in one of our tests. Real carriers in such a crystal may hop as small polarons, which are left out.", "Coordinates of k are in the reciprocal axes of the conventional cell.", "The remaining notes are on the crystal's structure and ground state.", "In our tests on oxides, the gap in r²SCAN with a U missed measured ones by 0.5 eV on average, and was about as often too wide as too narrow.", "r²SCAN+U can choose the wrong magnetic order, or give one to a crystal that really has none."], "caution": "Some of these results are doubtful; see the notes after them.", "structure": {"cell": {"a": 5.622, "b": 5.633, "c": 9.716, "beta": 125.2}, "sites": [["Sr", "2a", 0, 0.2256, 0], ["La", "2a", 0.4856, 0.2831, 0.4989], ["Cr", "2a", 0.2449, 0.2493, 0.7498], ["Sn", "2a", 0.7446, 0.247, 0.2495], ["O", "2a", 0.0094, 0.4717, 0.7866], ["O", "2a", 0.0749, 0.0323, 0.2899], ["O", "2a", 0.4284, 0.4767, 0.2126], ["O", "2a", 0.4876, 0.0399, 0.7095], ["O", "2a", 0.5558, 0.2685, 0.9959], ["O", "2a", 0.9186, 0.2393, 0.5029]], "relaxed_in": "r²SCAN+U (U = 1 eV on Cr)", "starting_structure": "a guess, made by putting other elements into a known structure and scaling its cell"}, "values": {"electron_mass_mₑ": 0.96, "electron_masses_by_direction_mₑ": {"along b": 0.91, "normal to the ab plane": 0.96, "along a": 1.0}, "electron_density_of_states_mass_mₑ": 1.0, "effective_density_of_conduction_states_at_300_K_per_cm3": 2.7e+19, "conduction_bottom_at": "Γ", "distance_to_the_next_conduction_band_of_its_spin_eV": 0.0, "distance_to_the_conduction_bottom_of_the_other_spin_eV": 0.75, "hole_mass_mₑ": 3.7, "hole_masses_by_direction_mₑ": {"along b": 3.3, "at 3° from a": 3.4, "at 3° from the normal to the ab plane": 4.9}, "hole_density_of_states_mass_mₑ": 3.7, "effective_density_of_valence_states_at_300_K_per_cm3": 1.8e+20, "valence_top_at": "zone-boundary point k = (0.5, 0.5, −0.5)", "distance_to_the_next_valence_band_of_its_spin_eV": 0.0, "distance_to_the_valence_top_of_the_other_spin_eV": 1.16}, "ground_state": {"method": "r²SCAN+U", "program": "dft", "energy_above_hull_meV_per_atom": 30, "magnetic_order": "ferromagnetic"}, "notes_on_the_results": {"notes": ["Two bands of one spin meet at the valence top.", "The remaining notes are on the crystal's structure and ground state.", "The gap depends on the magnetic order: on the k-points of the final runs in r²SCAN+U, an order with opposed spins at +0.7 meV per Cr has a gap about 0.3 eV wider than the given order's."], "on_the_method": {"known_error": "We have no test on magnets or on bands as narrow as its holes', whose masses depend strongly on the functional and the U, and whose real carriers often hop as small polarons."}}, "run_times": {"this_property": ["r²SCAN+U single point with band energies, 6 runs (20 atoms, 160 k-points, spin-polarised): from 34 s (bands at 1 k-point) to 1.8 min (bands at 320 k-points) on 16 vCPUs (AMD EPYC), summing to 8.0 min.", "BoltzTraP2, band interpolation and Boltzmann transport (20 atoms, 8 bands, 581 irreducible k-points): 9 s on 4 vCPUs (AMD EPYC).", "Together these used 2.2 vCPU-hours."]}}